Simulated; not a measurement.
{"formula": "ZnGeO3", "space_group": "Pnma", "property": "electric field gradients and quadrupole couplings", "method": {"name": "r²SCAN", "program": "dft", "known_error": "In our tests on 74 crystals, 83 quadrupole couplings of various elements lay typically 10% from the measured ones, and within 25% four times in five, though small ones can be far off."}, "notes": ["The gradients are for atoms at rest. Vzz is the tensor's principal value of largest size. A coupling is the size of eQVzz/h, for the isotope's tabulated quadrupole moment Q (Stone, IAEA, INDC(NDS)-0833, 2021). A site's number counts its element's sites in the structure's order.", "The remaining notes are on the crystal's structure and ground state.", "The gap in r²SCAN is typically 20 to 30% too narrow, by our tests."], "caution": "Some of these results are doubtful; see the notes after them.", "structure": {"cell": {"a": 5.073, "b": 7.314, "c": 4.992}, "sites": [["Zn", "4c", 0.0392, 0.25, 0.4952], ["Ge", "4a", 0, 0, 0], ["O", "4c", 0.4418, 0.25, 0.6141], ["O", "8d", 0.191, 0.5608, 0.6849]], "relaxed_in": "r²SCAN", "starting_structure": "a calculated one from the Materials Cloud three-dimensional crystals database, as copied in the data set Massive Atomic Diversity"}, "values": {"sites": {"Zn": {"Vzz_1e21_V_per_m2": -4.52, "asymmetry": 0.2, "Vzz_axis": "at 56° to its shortest bond (to O)", "isotope": "67Zn", "quadrupole_coupling_size_MHz": 13.3, "highest_NQR_line_MHz": 3.97}, "Ge": {"Vzz_1e21_V_per_m2": 3.31, "asymmetry": 0.92, "isotope": "73Ge", "quadrupole_coupling_size_MHz": 15.7, "highest_NQR_line_MHz": 2.42}, "O1": {"Vzz_1e21_V_per_m2": 7.54, "asymmetry": 0.36, "isotope": "17O", "quadrupole_coupling_size_MHz": 4.67, "highest_NQR_line_MHz": 1.37}, "O2": {"Vzz_1e21_V_per_m2": 9.47, "asymmetry": 0.78, "isotope": "17O", "quadrupole_coupling_size_MHz": 5.86, "highest_NQR_line_MHz": 1.61}}}, "ground_state": {"method": "r²SCAN", "program": "dft", "energy_above_hull_meV_per_atom": 100, "magnetic_order": "none"}, "notes_on_the_results": {"notes": ["Where the asymmetry is near 1, Vzz's sign and axis say little.", "The remaining notes are on the crystal's structure and ground state.", "Another structure of this formula, one from the Materials Project in space group R-3, lies 84 meV per atom below the crystal."]}, "run_times": {"this_property": ["r²SCAN single point with electric field gradients (20 atoms, 216 k-points): 30 s on 4 vCPUs (Intel Xeon)."]}}